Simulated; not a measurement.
{"formula": "Ba3AlS4Cl", "space_group": "Pnma", "property": "lattice thermal conductivity", "of": {"temperature_K": 600}, "method": {"name": "the phonons' Boltzmann equation with three-phonon, four-phonon and isotope scattering, and wave-like tunnelling between branches, on forces from r²SCAN+rVV10", "program": "The DFT code, phono3py 4.13 and FourPhonon 1.3, with our own scripts for the force constants", "known_error": "In our tests near 300 K, some in PBEsol, crystals that were too anharmonic for this method or had imaginary modes came out at 0.3 to 4 times the measured value."}, "notes": ["An element's sites are numbered in the order in which the structure lists them.", "Wavevectors q are in the reciprocal axes of the conventional cell.", "The remaining notes are on the crystal's structure and ground state.", "The gap in r²SCAN+rVV10 is typically 20 to 30% too narrow, by our tests."], "caution": "Some of these results are doubtful; see the notes after them.", "values": {"conductivity_W_per_m_K": null}, "structure": {"cell": {"a": 12.223, "b": 9.564, "c": 8.426}, "sites": [["Ba", "4c", 0.0207, 0.25, 0.0888], ["Ba", "8d", 0.1677, 0.0209, 0.5865], ["Al", "4c", 0.3945, 0.25, 0.8112], ["S", "4c", 0.2151, 0.25, 0.8644], ["S", "4c", 0.4925, 0.25, 0.0349], ["S", "8d", 0.0723, 0.5503, 0.1884], ["Cl", "4c", 0.2687, 0.25, 0.3318]], "relaxed_in": "r²SCAN+rVV10", "starting_structure": "a measured one from the Crystallography Open Database"}, "ground_state": {"method": "r²SCAN+rVV10", "program": "dft", "energy_above_hull_meV_per_atom": 0, "magnetic_order": "none"}, "notes_on_the_results": {"notes": ["The conductivity isn't settled, since at 600 K the calculated widths of its phonons are on average 8.5% of their frequencies, and we trust this perturbation theory only up to 8%. The fitted force constants give no imaginary phonon.", "The solution itself came to 0.53 W/(m K), as a mean over directions. That and the figures below may be far off, and count as no values. In our tests, crystals that were too anharmonic mostly came out at 0.4 to 0.9 times their measured conductivities, but CuI at 4 times. The force constants were fitted to the forces in 40 randomly displaced supercells, with Born charges found by perturbation theory with r²SCAN.", "By direction, the solution came to 0.51 W/(m K) along a, 0.58 along b and 0.50 along c.", "The heat capacity is 1.48 MJ/(m³ K). In displacements as large as classical thermal motion's, the cubic forces are 27% of the harmonic ones. The strongest bonds set that figure, which says little of a loosely held atom. Over all the modes, most of which carry little heat, the phonons' widths are on average 8.5% of their frequencies. Four-phonon collisions make 15% of the scattering of those that carry the heat.", "Half of the heat is carried by phonons below 32 cm⁻¹, and nine tenths below 97, in a spectrum that reaches 522 and whose widest gap runs from 250 to 381. Half is carried by free paths of over 10 nm, in modes that hold 0.45% of the heat capacity. Half is carried by phonons that are faster than 2.1 km/s, and half by those that live longer than 4.3 ps. These medians follow whichever modes still carry the heat, so more scattering can raise them.", "By frequency, in steps of 25 cm⁻¹ from zero, the shares of the heat are 31, 48, 6, 5, 1, 1, 1, 1, 0 and 1%, with 4% above 250. By branch, counted from the lowest at each wavevector, the first 6 carry 26, 23, 27, 2, 3 and 0%, and the other 102 together 19%.", "These are the 8 modes with the largest shares of the heat on this mesh of 125 wavevectors, each with its number of equivalent wavevectors, its frequency, speed and lifetime, and their joint share: branch 3 at q = (0, 1/5, 0), ×2, 32 cm⁻¹, 4.3 km/s, 6.7 ps, 5.2%; branch 3 at q = (1/5, 0, 0), ×2, 23 cm⁻¹, 4.1 km/s, 10 ps, 5.0%; branch 3 at q = (0, 0, 1/5), ×2, 32 cm⁻¹, 3.8 km/s, 6.9 ps, 4.7%; branch 3 at q = (1/5, 0, 1/5), ×4, 38 cm⁻¹, 3.5 km/s, 4.5 ps, 4.2%; branch 2 at q = (0, 1/5, 1/5), ×4, 24 cm⁻¹, 2.1 km/s, 10 ps, 3.3%; branch 3 at q = (1/5, 1/5, 0), ×4, 38 cm⁻¹, 3.9 km/s, 3.0 ps, 3.1%; branch 2 at q = (1/5, 1/5, 0), ×4, 21 cm⁻¹, 2.3 km/s, 8.3 ps, 3.0%; branch 2 at q = (1/5, 1/5, 1/5), ×8, 28 cm⁻¹, 2.1 km/s, 4.8 ps, 2.8%. The modes nearest Γ also stand for the longer waves that the mesh misses, so their shares, and those of the lowest frequencies, depend on the mesh. The four-phonon rates are sampled at random, so the lifetime and share of a mode that is scattered mostly that way can be far off.", "It would be 12% higher without four-phonon scattering, the same with one isotope of each element, and the same by relaxation times. Tunnelling between modes gives 42% of it, or 0.22 W/(m K), which is left out of the shares of the heat above. Our own correction for the longest sound waves, which phono3py's mesh samples poorly, gives 12% of the conductivity. In grains of 100 nm, whose walls scatter every phonon, it is 0.49 W/(m K), or 92% as much. That includes 0.22 W/(m K) of tunnelling, which was calculated again with the walls' scattering added to the modes' widths. Of the heat in those grains, tunnelling aside, half is carried below 35 cm⁻¹ and nine tenths below 113, and the lowest three branches carry 72%. With tunnelling, the conductivity within such a grain is 0.47 W/(m K) along a, 0.54 along b and 0.46 along c. Tunnelling isn't calculated again for the mean values without four-phonon scattering and with one isotope of each element, but is held at 0.22 W/(m K).", "By the fitted force constants, the lowest optical mode at Γ is 48 cm⁻¹, moving the atoms mostly along b, with 77% of its kinetic energy on Ba (67% on Ba2) and 18% on S; and the lowest mode of the waves that double the cell, at q = (1/2, 0, 0), is 30 cm⁻¹, moving the atoms mostly along b, with 71% of its kinetic energy on Ba (50% on Ba2 and 21% on Ba1) and 21% on S. Under 40 cm⁻¹ the fit can be off by tens of cm⁻¹, and can hide a weak instability. A mode can be low because its atoms are heavy, so these shares needn't show which atom is held most loosely.", "At 600 K its phonons are strongly damped. Heat then also shifts their frequencies, which is left out, and can change the value by a third or more.", "A separate calculation of its harmonic spectrum, by frozen waves, found no imaginary mode at its own wavevectors."]}, "run_times": {"this_property": ["Drawing of randomly displaced supercells: 2 s on 4 vCPUs (AMD EPYC).", "r²SCAN+rVV10 single point, 44 runs: from 11 s (108 atoms, 1 k-point) to 62 s (180 atoms, 2 k-points) on 16 vCPUs (AMD EPYC), summing to 19 min.", "r²SCAN DFPT permittivity and Born charges with their ground state (36 atoms, 12 k-points, further k-points of its own for the field's response): 35 s on 16 vCPUs (AMD EPYC).", "phono3py and FourPhonon, phonon Boltzmann transport with three-phonon scattering and randomly sampled four-phonon processes, after a fit of force constants to given forces (36 atoms, 125 three-phonon q-points): 6.0 min on 16 vCPUs (AMD EPYC).", "Together these used 6.8 vCPU-hours."]}}